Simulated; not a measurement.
{"formula": "RuAsO4", "space_group": "I4_1md", "property": "piezoelectric response", "method": {"name": "PBEsol+U (U = 3.5 eV on Ru), from the Berry phases and stresses of strained cells, the Born charges and the vibrations at Γ, at 0 K, in its magnetic order", "program": "dft", "known_error": "In our tests of r²SCAN on three crystals like wurtzite, d₃₃ was 2 to 20% from the measured one, and a soft crystal's coefficients, or those whose electrons' and atoms' parts largely cancel, can be much further off; none of those tests was on a magnet or was in PBEsol+U."}, "notes": ["The coefficients are the independent ones of one domain, in Voigt's notation, with x along a and y in the plane of a and b. e is for a held strain, and d for a free crystal. Both change sign in the inverted crystal.", "HSE06, or a U, can also open a gap in a crystal that is really a metal, and an insulator's response then doesn't apply to it.", "The remaining notes are on the crystal's structure and ground state.", "Without a U, r²SCAN can turn an insulating oxide or halide with moments into a metal.", "r²SCAN can give a metal moments that are too large, or that the real one lacks, and can choose the wrong order."], "caution": "Some of these results are doubtful; see the notes after them.", "structure": {"cell": {"a": 6.345, "c": 6.021}, "sites": [["Ru", "4a", 0, 0, 0], ["As", "4a", 0, 0, 0.4878], ["O", "8b", 0, 0.1921, 0.7235], ["O", "8b", 0, 0.191, 0.2558]], "relaxed_in": "r²SCAN", "starting_structure": "a calculated one from the Alexandria database"}, "values": {"largest_longitudinal_e_C_per_m2": 0.11, "largest_longitudinal_d_pC_per_N": 0.5, "largest_shear_d_pC_per_N": 1.2, "size_of_hydrostatic_d_pC_per_N": 0.1, "largest_longitudinal_g_mV_m_per_N": 2.7, "largest_thickness_coupling_k2_percent": 0.0, "largest_shear_thickness_coupling_k2_percent": 0.1, "largest_clamped_film_e31f_C_per_m2": 0.16, "largest_harvesting_figure_GPa": 0.13, "e_C_per_m2": {"e15": -0.14, "e31": 0.04, "e33": -0.08}, "d_pC_per_N": {"d15": -1.2, "d31": 0.1, "d33": -0.2}, "elastic_constants_GPa": {"C11": 475, "C12": 13.0, "C13": 136, "C33": 586, "C44": 111, "C66": 18.2}}, "ground_state": {"method": "r²SCAN", "program": "dft", "energy_above_hull_meV_per_atom": 40, "magnetic_order": "antiferromagnetic"}, "notes_on_the_results": {"notes": ["Those differ slightly, which adds to the error of any difference between the runs, and can by itself fail a check.", "In r²SCAN the gap is under 0.3 eV, so the crystal was relaxed again in PBEsol+U, with a U of 3.5 eV on Ru. These results are for that crystal, and the structure that is given is the one from which it began. The new cell is 0.2% smaller, and its gap on the k-mesh is 0.17 eV. Part of any difference from a crystal whose values are in another functional is then the functional's.", "The longitudinal e is largest in size along any direction 44° from c, at −0.11 C/m². Of that, −0.02 comes from the electrons with the atoms held, and −0.09 from the atoms' shifts, to which the vibration at 543 cm⁻¹ (94% O, by kinetic energy) gives −0.20.", "A plate's most nearly longitudinal thickness vibration has a coupling k² of under 0.1%, however the plate is cut. A shear thickness vibration's k² is up to 0.1%, with the normal along any direction normal to c. Its motion is along (x, y, z) = (0.00, 0.00, 1.00) if the normal lies along x, with an e of 0.14 C/m² in size and a stiffness at zero field of 111 GPa. The static permittivity along that normal is 25.7.", "In a film that its substrate holds in the plane, the transverse coefficient e₃₁,f, which is the charge on its faces for a stretch in the plane, is up to 0.16 C/m² in size, with the film's normal along (x, y, z) = (0.61, 0.61, 0.51). With that normal, e₃₁,f is +0.16 C/m² for a stretch along (x, y, z) = (−0.36, −0.36, 0.86), against +0.04 for one across that. Of the +0.16, +0.09 comes from the electrons with the atoms held, and +0.07 from the atoms' shifts, to which the vibration at 543 cm⁻¹ (94% O, by kinetic energy) gives +0.37. The harvesting figure e₃₁,f²/ε is up to 0.13 GPa, with the normal along (x, y, z) = (0.59, 0.59, 0.56), where the film's relative permittivity is 21.6.", "In size, the largest longitudinal d is 0.5 pC/N, along any direction 50° from c. The largest voltage coefficient g of a plate with electrodes on its faces, which is d over the free crystal's permittivity, both along its normal, is 2.7 mV m/N, along any direction 40° from c. The largest shear coefficient of any cut is 1.2 pC/N in size, with the field along any direction normal to c, and the shear in a plane that contains the field. The hydrostatic coefficient, which is the polarisation that an equal pressure on all sides gives, is 0.1 pC/N in size. For a field along the polar axis, in whichever sense gives the larger result, the least of the three principal strain coefficients is −0.1 pC/N. That is no further from zero than its error of 0.8 pC/N, so its sign isn't settled.", "The crystal has no gap in r²SCAN, and a separate run found one of 0.78 eV in HSE06.", "The remaining notes are on the crystal's structure and ground state.", "The ground state leaves out spin–orbit coupling, which is strong on Ru, and can change or remove the moments, and with them the order and any gap."]}, "run_times": {"this_property": ["PBEsol+U single point, 14 runs (12 atoms, spin-polarised): from 9 s (45 k-points, light settings) to 40 s (360 k-points) on 4 vCPUs (Intel Xeon), summing to 4.3 min.", "PBEsol+U search for the lowest filling of the orbitals, 2 runs (12 atoms, 3×3×3 k-mesh, spin-polarised, light settings): 9 to 34 s each on 4 vCPUs (Intel Xeon).", "PBEsol+U relaxation (12 atoms, 7×7×7 k-mesh, spin-polarised, 6 steps): 25 s on 16 vCPUs (Intel Xeon).", "PBEsol+U single point with band energies (12 atoms, 7×7×7 k-mesh, bands at 146 k-points, spin-polarised): 13 s on 16 vCPUs (AMD EPYC).", "PBEsol+U single point with band energies (12 atoms, 7×7×7 k-mesh, bands at 30 k-points, spin-polarised): 37 s on 4 vCPUs (Intel Xeon).", "PBEsol+U DFPT Γ-point phonons, permittivity and Born charges with their ground state (12 atoms, 192 k-points, further k-points of its own for the field's response, spin-polarised): 1.8 min on 16 vCPUs (Intel Xeon).", "PBEsol+U single point with Berry-phase polarisation, 4 runs (12 atoms, 9×9×9 k-mesh, spin-polarised): 13 to 31 s each on 16 vCPUs, summing to 91 s.", "PBEsol+U single point with Berry-phase polarisation (12 atoms, 9×9×9 k-mesh, spin-polarised): 2.2 min on 16 vCPUs (Intel Xeon).", "Together these used 2.0 vCPU-hours."]}}